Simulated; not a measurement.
{"material": "amorphous Ge₃₇Se₆₃", "nominal_atomic_percent": {"Ge": 37.0, "Se": 63.0}, "how_its_cells_were_made": "A learned potential (a NEP) cooled 6 melts of about 100 atoms (starting temperature 1200 K) at 0.7 K/ps, under 0.3 GPa, and another, PET-MAD, annealed them. VASP, in r²SCAN+rVV10 without spin, then relaxed each glass's atoms and volume at 0 K. The melts were cooled under a load, which was chosen to bring six trial glasses near their measured densities. So fast a quench leaves more disorder than a real glass has, and the composition may really crystallise or unmix.", "cell": "Number 1 of 6. One cell's values scatter about the glass's.", "atoms_in_the_cell": {"Ge": 37, "Se": 63}, "structure": {"method": "A learned potential's quench, last relaxed in r²SCAN+rVV10 by our DFT code.", "cubic_cell_side_angstrom": 14.241, "positions_angstrom": {"Ge": [[5.15, 6.49, 10.45], [2.22, 8.65, 8.57], [13.97, 13.43, 12.74], [7.06, 4.6, 2.35], [9.48, 10.96, 5.39], [1.79, 0.02, 6.92], [5.94, 11.7, 1.96], [8.05, 7.31, 6.92], [4.75, 4.96, 0.03], [12.29, 5.4, 9.82], [13.1, 7.11, 2.81], [5.64, 1.05, 7.08], [7.89, 13.17, 0.16], [1.37, 9.51, 5.44], [13.89, 7.11, 7.23], [9.55, 7.81, 10.08], [2.34, 11.64, 12.76], [12.24, 2.43, 3.36], [0.77, 11.58, 8.81], [0.81, 5.44, 11.49], [4.14, 13.36, 9.95], [11.79, 12.61, 6.58], [6.94, 9.4, 4.51], [11.25, 8.11, 0.03], [1.7, 2.92, 0.85], [12.7, 2.21, 11.13], [7.79, 6.63, 13.34], [7.12, 4.04, 5.96], [2.48, 5.63, 3.09], [13.26, 10.07, 2.06], [12.89, 1.65, 6.26], [4.5, 2.61, 3.98], [5.22, 2.73, 10.31], [7.4, 0.77, 11.63], [11.91, 1.85, 0.33], [8.43, 10.03, 12.23], [2.56, 10.72, 2.17]], "Se": [[2.2, 5.39, 0.5], [2.99, 7.85, 10.63], [11.02, 6.47, 2.04], [13.41, 3.47, 1.43], [5.94, 11.99, 13.82], [10.96, 6.79, 8.42], [0.04, 11.09, 12.38], [0.01, 8.19, 0.99], [7.37, 5.11, 8.0], [7.61, 2.63, 10.2], [13.45, 0.58, 4.18], [12.68, 6.09, 11.99], [7.71, 8.75, 8.99], [10.31, 1.86, 2.1], [7.96, 12.88, 2.49], [14.13, 8.98, 8.95], [2.01, 13.93, 13.3], [11.45, 3.21, 9.36], [10.98, 12.49, 4.35], [3.91, 12.56, 2.86], [0.6, 2.88, 11.76], [4.84, 4.45, 5.37], [6.09, 2.39, 2.25], [5.44, 6.23, 2.14], [2.81, 8.83, 3.55], [3.21, 9.98, 14.24], [2.21, 2.99, 3.41], [12.9, 9.07, 4.23], [4.92, 0.7, 11.74], [9.27, 8.91, 4.26], [14.17, 12.33, 6.48], [0.1, 5.49, 3.94], [8.35, 4.65, 0.32], [11.2, 10.49, 1.07], [5.82, 7.95, 5.93], [4.27, 2.62, 8.19], [8.89, 5.89, 11.38], [11.72, 3.54, 5.37], [3.96, 11.25, 11.01], [5.45, 7.15, 12.97], [12.62, 13.84, 0.42], [3.9, 4.37, 11.26], [9.64, 12.29, 12.87], [0.61, 2.13, 7.4], [0.24, 5.27, 8.87], [11.29, 0.45, 7.56], [5.92, 13.28, 8.36], [10.93, 2.66, 12.64], [6.04, 9.4, 2.31], [10.44, 10.95, 7.59], [4.35, 0.53, 5.15], [10.68, 9.47, 11.29], [8.52, 4.9, 4.21], [2.02, 14.18, 9.48], [7.18, 11.62, 5.43], [2.9, 10.76, 7.65], [0.51, 11.9, 2.26], [2.16, 7.27, 6.6], [8.66, 8.56, 0.16], [7.89, 1.23, 13.87], [7.73, 1.75, 6.26], [8.46, 13.02, 10.88], [12.89, 14.09, 10.72]]}}, "density": {"method": "The volume that VASP's r²SCAN+rVV10 gave after the learned potential's quench.", "known_error": "It was about 4% under the measured density in 32 chalcogenide glasses and films.", "g_per_cm3": 4.41}, "thermal_conductivity": {"method": "Calculated by the harmonic theory of Allen and Feldman, in r²SCAN+rVV10 without spin, by our plane-wave PAW DFT code. That relaxed the cell's atoms again at its volume, to 0.003 eV/Å, and found its force constants by perturbation theory, at 300 eV and Γ. They were interpolated to 4×4×4 wavevectors, with the long-ranged forces of the Born charges. A mode's diffusivity sums its couplings to the others by the heat flux, and we gave that sum's delta function a Gaussian's standard deviation of 0.42 meV, which is four spacings of the lower half of the modes. The modes have Bose–Einstein statistics, and the structure is frozen at every temperature. Anharmonicity, the long free paths of sound waves, any electrons' heat and a film's interfaces are left out.", "known_error": "It usually reads low, and it failed its check on changes. For about 35 chalcogenide glasses and films at room temperature, it gave a median of about 0.75 of the measured value, and 0.6 to 1.15 for eight in ten. Most bulk selenides read about 0.7, as did Ge₂Sb₂Te₅, the best-measured film, while one laboratory's films and two Te-rich glasses mostly read high. It followed the changes among bulk Ge–Ga–Se glasses, but among like tellurides it did worse than assuming none. Other temperatures are unchecked, and many such glasses soften or crystallise below 600 K.", "at_300_k_w_per_m_k": 0.167, "along_x_y_and_z_at_300_k_w_per_m_k": [0.148, 0.169, 0.185], "by_temperature_w_per_m_k": {"100 K": 0.146, "150 K": 0.157, "200 K": 0.163, "250 K": 0.165, "300 K": 0.167, "400 K": 0.169, "500 K": 0.17, "600 K": 0.17}}, "dielectric_response": {"method": "Perturbation theory in r²SCAN+rVV10 by our DFT code, on one shifted k-point, with the ions' part from the harmonic modes at Γ. One soft mode can dominate that part in a cell.", "known_error": "These weren't checked against measurements, and defect levels in a quenched cell's gap can inflate them. In 99 chalcogenide cells the electronic constant was a median 6% above that of a method in VASP, and the static one 9%. In this cell, the program warned that the k-points may be too few for this response.", "electronic_dielectric_constant": 7.42, "static_dielectric_constant": 12.0, "mean_born_charges_e": {"Ge": 2.35, "Se": -1.38}}, "run_times": ["r²SCAN+rVV10 relaxation, perturbation theory with a field and Allen–Feldman sums in our DFT code (100 atoms): 1,058 s on 16 vCPUs (AMD EPYC)."]}